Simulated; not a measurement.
{"formula": "AgSnO(AsO4)", "space_group": "C2/c", "property": "point defect", "of": {"defect": "Sn on As's site"}, "method": {"name": "HSE06 supercell at one k-point, with the atoms held where r²SCAN left them after a search in PBEsol, and corrected for its size", "program": "VASP 6.6.1, with our DFT code for the band gap and the permittivities, and pydefect 0.10.1 for the correction", "known_error": "This sort of defect wasn't checked systematically, but donors' levels deeper than 0.1 eV were 0.3 eV from measured ones on average, and anion vacancies' 0.5 eV; it binds localised holes less deeply than our study in r²SCAN, by up to 2 eV in the widest gaps."}, "notes": ["Charges from +1 to −1 were calculated, in a supercell of 80 atoms whose images lie 10.4 Å apart. There, at one mean-value k-point, away from Γ, VASP relaxed ten defect structures with PBEsol, and then, with r²SCAN, the best at each charge that the defect held. A relaxation stops, often at its first step in the second functional, once it is predicted to gain under 4 meV more in the first or 8 meV in the second, and that gain is counted. One that runs out of steps may have up to 50 meV left. The size correction (after Kumagai and Oba) uses a static permittivity of 9.2 to 11.6 by axis.", "Only the nearest neighbours are listed, so longer bonds may be left out.", "The remaining notes are on the crystal's structure and ground state.", "r²SCAN puts Cu's and Ag's filled d levels too high, so such a compound's gap is typically 0.8 to 1.5 eV too narrow, and can close."], "caution": "Some of these results are doubtful; see the notes after them.", "values": {"host_band_gap_eV": 2.3, "stable_charges": [0, -1], "further_charges_may_be_stable": true, "transition_levels": [{"charges": "0/-1", "above_valence_band_eV": 0.69, "below_conduction_band_eV": 1.6}]}, "structure": {"cell": {"a": 6.998, "b": 9.05, "c": 7.32, "beta": 114.95}, "sites": [["Ag", "4e", 0, 0.3321, 0.25], ["Sn", "4a", 0, 0, 0], ["As", "4e", 0, 0.6819, 0.25], ["O", "4e", 0, 0.0788, 0.25], ["O", "8f", 0.1032, 0.2114, 0.6235], ["O", "8f", 0.1838, 0.4315, 0.9159]], "relaxed_in": "r²SCAN", "starting_structure": "a calculated one from the Alexandria database"}, "ground_state": {"method": "r²SCAN", "program": "our DFT code", "energy_above_hull_meV_per_atom": 2, "magnetic_order": "none"}, "notes_on_the_results": {"notes": ["VASP then ran HSE06 on two of the defect's structures and on the perfect cell, with the atoms held. Those are the states that were stable in r²SCAN or might become so, and the hybrid hasn't tested any other charge. The valence-band top is the perfect cell's highest level, moved by r²SCAN's step from its k-point to the true top, and the gap of 2.3 eV is HSE06's by our DFT code. These values leave out spin–orbit coupling, which narrows the ground state's gap by 0.05 eV.", "As the Fermi level rises through the gap, the defect's charge goes from 0 to −1. (0/−1) lies 0.69 eV above the valence-band top and 1.60 eV below the conduction-band bottom. No positive state was found to be stable in the gap (but no starting structure put a second hole into the first one's distortion).", "Counting from the valence-band top, the study from r²SCAN's energies, in the same gap, has (0/−1) at 1.24 eV. That study's energy at a charge of 0 isn't plain r²SCAN's, whose self-interaction tends to spread a carrier. The trapped hole's energy is taken from its orbital, as calculated in the same structure without that carrier.", "At a charge of −1, it has 4 O at 1.96 Å, where As had 4 O at 1.69 Å. At a charge of 0, with one unpaired electron and 51% of the atoms' spin on one Ag, it has 4 O at 1.95 Å, where As had 4 O at 1.69 Å.", "At a charge of 0, HSE06 leaves a force of 0.7 eV/Å, net of any in the perfect cell, on an atom, so that state might gain up to some tenths of an eV by relaxing. With self-interaction taken out, the study in r²SCAN traps a hole 1.24 eV from the valence-band top, at a charge of 0. Methods can differ by half an eV or more on such a carrier, even on one structure."]}, "run_times": {"this_property": ["Our DFT code, r²SCAN single point (16 atoms, 45 k-points): 6 s on 4 vCPUs (AMD EPYC).", "Our DFT code, HSE06 single point with band energies (16 atoms, 84 k-points, bands at 2 k-points): 1.9 min on 16 vCPUs (AMD EPYC).", "Our DFT code, r²SCAN single point with band energies (16 atoms, 100 k-points, bands at 4 k-points): 13 s on 4 vCPUs (AMD EPYC).", "Our DFT code, r²SCAN DFPT Γ-point phonons, permittivity and Born charges with their ground state (16 atoms, 120 k-points, further k-points of its own for the field's response): 1.8 min on 16 vCPUs (AMD EPYC).", "pydefect, finite-size charge corrections, 20 runs: 2 to 3 s each on 4 vCPUs, summing to 44 s.", "Its runs, timed or not, include those on the perfect crystal, and the semilocal search for the defect's structures."]}}